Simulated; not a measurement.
{"formula": "CaRuF6", "space_group": "R-3", "property": "lattice thermal conductivity", "of": {"temperature_K": 600}, "method": {"name": "the phonons' Boltzmann equation with three-phonon, four-phonon and isotope scattering but none by spins, and wave-like tunnelling between branches, on forces from r²SCAN", "program": "The DFT code, phono3py 4.13 and FourPhonon 1.3, with our own scripts for the force constants", "known_error": "Our test against measurement left out runs that failed such a check."}, "notes": ["The crystal is taken as perfectly ordered, and any mixing of its elements on one kind of site, as in a solid solution, would usually lower the conductivity, and greatly if their masses differ widely.", "The forces are those of the ferromagnetic state that was calculated, at 0 K. Heat that the spins carry is left out, and so is their scattering of phonons. That scattering would lower the lattice's part, above all where the spins are disordered. In our test at 300 K, MnF₂, MnO and MnTe, and NiO and Fe₂O₃ with a U, came out at 0.7 to 1.4 times their measured conductivities, but Cr₂O₃ at 3.4 times.", "Wavevectors q are in the reciprocal axes of the conventional cell.", "The remaining notes are on the crystal's structure and ground state.", "r²SCAN can choose the wrong magnetic order, or give one to a crystal that really has none."], "caution": "Some of these results are doubtful; see the notes after them.", "values": {"conductivity_W_per_m_K": null}, "structure": {"cell": {"a": 5.289, "c": 14.831}, "sites": [["Ca", "3a", 0, 0, 0], ["Ru", "3b", 0, 0, 0.5], ["F", "18f", 0.0332, 0.3813, 0.2434]], "relaxed_in": "r²SCAN", "starting_structure": "a calculated one, made by putting other elements into a structure from the Materials Project or the Crystallography Open Database and relaxing it with the learned potential PET-OMat"}, "ground_state": {"method": "r²SCAN", "program": "dft", "energy_above_hull_meV_per_atom": 0, "magnetic_order": "ferromagnetic", "kind_of_order_is_decided_in_this_method": false}, "notes_on_the_results": {"notes": ["The conductivity isn't settled, since the fitted force constants miss the cubic forces by 35.1%, where the limit is 25%. That is a failure of the fit, which in a magnet or a metal can come of the electrons changing their state as the atoms move.", "Its phonons' widths are on average 32.4% of their frequencies, counting none as over 100%, where we trust this perturbation theory only up to 8%. Without four-phonon scattering, whose calculated rates are unsure once they are so high, the mean width would be 13.3%. The solution itself came to 1.02 W/(m K), as a mean over directions. That and the figures below may be far off, and count as no values. In our tests, crystals that were too anharmonic mostly came out at 0.4 to 0.9 times their measured conductivities, but CuI at 4 times. The force constants were fitted to the forces in 170 randomly displaced supercells, with Born charges found by perturbation theory with PBEsol+U, on the crystal as relaxed in that, with a U of 3.5 eV on Ru.", "By direction, the solution came to 0.95 W/(m K) in the plane of a and b, and 1.14 along c.", "The heat capacity is 2.64 MJ/(m³ K). In displacements as large as classical thermal motion's, the cubic forces are 28% of the harmonic ones. The strongest bonds set that figure, which says little of a loosely held atom. Over all the modes, most of which carry little heat, the phonons' widths are on average 32.4% of their frequencies, and would be 13.3% without four-phonon scattering. Four-phonon collisions make 44% of the scattering of those that carry the heat.", "Half of the heat is carried by phonons below 203 cm⁻¹, and nine tenths below 446, in a spectrum that reaches 667 and whose widest gap runs from 469 to 540. Half is carried by free paths of over 0.26 nm, in modes that hold 7.9% of the heat capacity. Half is carried by phonons that are faster than 2.2 km/s, and half by those that live longer than 0.12 ps. These medians follow whichever modes still carry the heat, so more scattering can raise them.", "By frequency, in steps of 100 cm⁻¹ from zero, the shares of the heat are 40, 10, 25, 7, 9, 3 and 6%. By branch, counted from the lowest at each wavevector, the first 6 carry 17, 17, 3, 1, 1 and 4%, and the other 18 together 57%.", "These are the 8 modes with the largest shares of the heat on this mesh of 1,089 wavevectors, each with its number of equivalent wavevectors, its frequency, speed and lifetime, and their joint share: branch 2 at q = (1/11, 0, 0), ×6, 15 cm⁻¹, 3.8 km/s, 3.0 ps, 6.1%; branch 1 at q = (1/11, 0, 0), ×6, 8 cm⁻¹, 2.4 km/s, 3.5 ps, 2.7%; branch 1 at q = (1/11, 1/11, 0), ×6, 14 cm⁻¹, 2.9 km/s, 2.2 ps, 2.1%; branch 1 at q = (2/11, −1/11, 1/3), ×6, 19 cm⁻¹, 2.7 km/s, 1.9 ps, 1.5%; branch 2 at q = (2/11, 0, 0), ×6, 30 cm⁻¹, 3.6 km/s, 1.1 ps, 1.4%; branch 1 at q = (0, 1/11, 1/3), ×6, 10 cm⁻¹, 2.2 km/s, 1.9 ps, 1.3%; branch 1 at q = (1/11, 0, 1/3), ×6, 12 cm⁻¹, 1.4 km/s, 3.2 ps, 0.8%; branch 2 at q = (1/11, 1/11, 0), ×6, 25 cm⁻¹, 3.1 km/s, 0.71 ps, 0.8%. The modes nearest Γ also stand for the longer waves that the mesh misses, so their shares, and those of the lowest frequencies, depend on the mesh. The four-phonon rates are sampled at random, so the lifetime and share of a mode that is scattered mostly that way can be far off.", "It would be 37% higher without four-phonon scattering, the same with one isotope of each element, and the same by relaxation times, which treat every collision as resisting the flow. Tunnelling between modes gives 77% of it, or 0.79 W/(m K), which is left out of the shares of the heat above. In grains of 100 nm, whose walls scatter every phonon, it is 1.01 W/(m K), or 99% as much. That includes 0.79 W/(m K) of tunnelling, which was calculated again with the walls' scattering added to the modes' widths. Of the heat in those grains, tunnelling aside, half is carried below 210 cm⁻¹ and nine tenths below 449, and the lowest three branches carry 36%. With tunnelling, the conductivity within such a grain is 0.95 W/(m K) along a, 0.95 along b and 1.13 along c. Tunnelling isn't calculated again for the mean values without four-phonon scattering and with one isotope of each element, but is held at 0.79 W/(m K).", "By the fitted force constants, the lowest optical mode at Γ is 95 cm⁻¹, with 100% of its kinetic energy on F; and the lowest mode of the waves that double the cell, at q = (0, 1/2, 1), is 36 cm⁻¹, moving the atoms mostly perpendicular to c, with 42% of its kinetic energy on Ru, 42% on F and 16% on Ca. Under 40 cm⁻¹ the fit can be off by tens of cm⁻¹, and can hide a weak instability. A mode can be low because its atoms are heavy, so these shares needn't show which atom is held most loosely.", "At 600 K its phonons are strongly damped. Heat then also shifts their frequencies, which is left out, and can change the value by a third or more.", "A separate calculation of its harmonic spectrum, by frozen waves, found no imaginary mode at its own wavevectors.", "The remaining notes are on the crystal's structure and ground state.", "The magnetic order is undecided, since the lowest states are too close to rank with confidence.", "A distortion to a lower symmetry strains the crystal by up to 0.8% and shifts atoms by up to 0.03 Å, which is averaged out in the structure that is given.", "Without a U, the gap in r²SCAN of a compound with moments on an open d shell can be several times too narrow.", "The ground state leaves out spin–orbit coupling, which is strong on Ru, and can change or remove the moments, and with them the order and any gap."]}, "run_times": {"this_property": ["Drawing of randomly displaced supercells: 1 s on 4 vCPUs (AMD EPYC).", "r²SCAN single point, 174 runs (spin-polarised): from 11 s (24 atoms, 18 k-points) to 96 s (40 atoms, 20 k-points) on 16 vCPUs (AMD EPYC), summing to 79 min.", "PBEsol+U single point, 4 runs (8 atoms, spin-polarised): from 4 s (48 k-points, light settings) to 13 s (100 k-points) on 4 vCPUs (AMD EPYC), summing to 39 s.", "PBEsol+U search for the lowest filling of the orbitals, 2 runs (8 atoms, 3×3×3 k-mesh, spin-polarised, light settings): 6 to 24 s each on 4 vCPUs (AMD EPYC).", "PBEsol+U relaxation, 2 runs (8 atoms, spin-polarised): 18 s (7×7×7 k-mesh, 2 steps) and 24 s (100 k-points, 13 steps) on 16 vCPUs (AMD EPYC).", "PBEsol+U single point with band energies, 2 runs (8 atoms, 7×7×7 k-mesh, spin-polarised): 11 s (bands at 59 k-points) and 18 s (bands at 260 k-points) on 16 vCPUs (AMD EPYC).", "PBEsol+U DFPT permittivity and Born charges with their ground state (8 atoms, 5×5×5 k-mesh, further k-points of its own for the field's response, spin-polarised): 2.0 min on 16 vCPUs (AMD EPYC).", "phono3py and FourPhonon, phonon Boltzmann transport with three-phonon scattering and randomly sampled four-phonon processes, after a fit of force constants to given forces (8 atoms, 1,089 three-phonon q-points): 3.1 min on 16 vCPUs (AMD EPYC).", "Together these used 23 vCPU-hours."]}}